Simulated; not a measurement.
{"conductor": "CuAl2 (θ phase)", "boundary": "(111)[1-10] symmetric tilt boundary", "disorientation_deg": 83, "series": ["The resistance of grain boundaries in CuAl2 (θ phase): symmetric tilt about [1-10]", "The resistance of grain boundaries in CuAl2 (θ phase): twins by 180° about the boundary's normal", "The resistance of the (111)[1-10] symmetric tilt boundary in θ phase conductors"], "method": "Landauer transmission at zero bias between two semi-infinite perfect crystals, from plane-wave PAW DFT in our DFT code, in r²SCAN, PBEsol and LAK (the meta-GGA of Lebeda, Aschebrock and Kümmel), all on one structure. The junction's potential comes from a slab of 190 atoms, with about 15 Å or more of each crystal, k-points that span 38 Å or more, a Gaussian smearing of 0.1 eV and no search for lower electronic states. The program then solved that slab again with Fermi–Dirac occupations at 300 K, on k-points that it chose for an error of 1% in the resistance (256 inequivalent ones in r²SCAN, where the table of runs counts the first run's). Each crystal's potential comes from a bulk run of its own. The plane waves fade out smoothly around 450 eV in r²SCAN, 360 eV in PBEsol and 570 eV in LAK. The conductance per area, G, is averaged over the electrons' energies at 300 K, with the atoms at rest, and is summed over 832 inequivalent k-points in r²SCAN, which the program refined. With G₁ and G₂ the perfect crystals' ballistic conductances, the specific resistance is 1/G − (1/G₁ + 1/G₂)/2, a formula that takes the arriving electrons' directions to be randomised. 1 fΩ m² is 10⁻¹⁵ Ω m².", "structure_found_by": "The clean boundary is flat, ordered and at 0 K. 3,899 trials on interatomic potentials, ranked by the learned potential PET-MAD, proposed its forms, at the crystal's own composition. r²SCAN relaxed the best in a periodic bicrystal, whose boundaries are about 14 Å apart, and this is the lowest that ended soundly, or the simplest that ties with it. It was then set between two perfect crystals at r²SCAN's lattice, which were held at the offset of that bicrystal's grains, and r²SCAN relaxed the 20 Å between them again, in a slab with about 7 Å or more of each.", "tests": "On 15 ordered grain boundaries in 11 conductors, 25 Å of each crystal in the slab changed the resistance by at most 0.5%. Relaxing a region about 10 Å thicker around each of those boundaries changed its resistance by at most 2%. As a second code, SIESTA with TBtrans repeated 200 of our smaller ordered boundaries in PBEsol, on the same structures and by the same formula. Of those, 95 had a guest, and 183 were drawn at random. It gave no result on 2 more. Our DFT code's whole resistance differed from SIESTA's by a median 1.3%, and by at most 20%.", "lab_check": "We found no usable measurement of the resistance of a boundary or fault in such a compound. On elemental metals' clean boundaries this method missed its lab check, as in earlier studies, since real polycrystals resisted up to several times as much.", "doubts": ["Some of these results are doubtful; see the notes after them."], "results": {"r²SCAN": {"specific_resistance_fOhm_m2": 0.845, "conductance_per_fOhm_m2": 0.5333, "perfect_crystal's_ballistic_conductance_per_fOhm_m2": 0.971, "percent_of_channels_reflected": 45.1, "program's_estimate_of_the_k_sum's_error_in_the_conductance_percent": 0.7}, "PBEsol": {"specific_resistance_fOhm_m2": 0.788, "conductance_per_fOhm_m2": 0.5605, "perfect_crystal's_ballistic_conductance_per_fOhm_m2": 1.0, "percent_of_channels_reflected": 44.2, "program's_estimate_of_the_k_sum's_error_in_the_conductance_percent": 0.7}, "LAK": {"specific_resistance_fOhm_m2": 0.873, "conductance_per_fOhm_m2": 0.5194, "perfect_crystal's_ballistic_conductance_per_fOhm_m2": 0.951, "percent_of_channels_reflected": 45.4, "program's_estimate_of_the_k_sum's_error_in_the_conductance_percent": 0.7}}, "range_across_methods_as_percent_of_their_mean": 10.2, "resistivity_that_one_such_boundary_across_a_line_every_10_nm_would_add_uOhm_cm": {"r²SCAN": 8.45, "PBEsol": 7.88, "LAK": 8.73}, "copper_calculated_likewise": {"boundary": "Σ5 (210)[001] symmetric tilt boundary", "specific_resistance_fOhm_m2": {"r²SCAN": 0.142, "PBEsol": 0.14, "LAK": 0.146}, "this_boundary's_over_that": {"r²SCAN": 6.0, "PBEsol": 5.6, "LAK": 6.0}}, "the_boundary": {"about": "In r²SCAN, for the clean boundary in the periodic bicrystal. A bond joins unlike atoms within 3.2 Å. An atom is disturbed if its neighbours lie, as a root mean square, over a tenth of the shortest bond from their places in either grain.", "lattice_constants_A": [6.001, 6.001, 4.8], "energy_J_m2": 0.449, "excess_volume_A3_per_A2": 0.04, "repeat's_area_A2": 54.4, "the_boundary's_plane_is": "no mirror or glide plane", "disturbed_atoms_per_nm2": 44.1, "net_bonds_missing_per_nm2": 3.7, "shortest_distances_A": {"bicrystal": {"Al–Al": 2.62, "Al–Cu": 2.36, "Cu–Cu": 2.39}, "bulk": {"Al–Al": 2.7, "Al–Cu": 2.56, "Cu–Cu": 2.4}}}, "its_electrons": {"method": "r²SCAN", "percent_reflected_at_0.15_eV_below_the_Fermi_level_at_it_and_0.15_eV_above": [45, 45, 44], "least_and_most_Bader_charge_e": {"between_the_crystals": {"Al": [0.4, 1.41], "Cu": [-2.24, -1.42]}, "in_the_lower_crystal": {"Al": 1.05, "Cu": -2.12}}}, "structure": {"repeat_in_the_plane_A": [[4.2436, -6.4067, 0.0], [4.2436, 6.4067, 0.0]], "lower_crystal": {"fills_the_heights_below_A": 4.29, "vectors_A": [[4.2436, -6.4067, 0.0], [4.2436, 6.4067, 0.0], [0.0, 4.6088, 1.5896]], "atoms_A": [["Cu", 1.032, -1.439, 5.771], ["Cu", 1.032, -3.237, 7.361], ["Al", -1.09, 1.761, 7.578], ["Al", 3.154, -1.828, 7.143], ["Al", 1.802, 0.865, 6.566], ["Al", 0.261, -0.932, 8.155]]}, "atoms_between_A": [["Al", 3.154, -1.048, 4.401], ["Al", 4.502, -3.751, 4.976], ["Al", 6.043, 2.659, 4.97], ["Al", 7.394, -0.024, 5.545], ["Cu", 5.273, -1.44, 5.766], ["Cu", 1.031, -1.437, 5.767], ["Al", 3.152, 3.566, 5.976], ["Al", 4.506, 0.87, 6.55], ["Al", 1.8, 0.86, 6.562], ["Al", 3.154, -1.843, 7.129], ["Cu", 5.272, 3.165, 7.341], ["Cu", 5.28, -3.253, 7.349], ["Al", 3.153, -4.648, 7.585], ["Al", 6.048, -0.939, 8.131], ["Al", 4.512, 5.461, 8.163], ["Al", 3.155, 2.774, 8.709], ["Cu", 5.273, 1.375, 8.948], ["Cu", 1.022, 1.352, 8.965], ["Al", 3.139, -0.043, 9.109], ["Al", 4.482, -2.738, 9.688], ["Al", 6.015, 3.687, 9.733], ["Al", 7.383, 0.959, 10.348], ["Cu", 5.279, -0.445, 10.498], ["Cu", 1.019, -0.458, 10.587], ["Al", 3.182, 4.561, 10.695], ["Al", 1.835, 1.872, 11.285], ["Al", 4.567, 1.895, 11.327], ["Al", 3.167, -1.016, 11.686], ["Cu", 5.276, -2.273, 12.052], ["Cu", 5.307, 4.126, 12.299], ["Al", 3.228, -3.736, 12.421], ["Al", 5.971, -0.016, 12.904], ["Al", 0.245, 0.082, 12.972], ["Al", 3.06, 3.94, 13.367], ["Al", 3.175, 0.878, 13.523], ["Cu", 5.38, -4.042, 13.684], ["Al", 5.348, 2.325, 14.072], ["Al", 2.741, -1.646, 14.354], ["Cu", 4.6, 4.905, 15.046], ["Cu", 3.309, -4.017, 15.185], ["Cu", 3.213, 2.428, 15.371], ["Al", 1.113, 0.891, 15.531], ["Al", 5.357, -2.405, 15.583], ["Al", 6.849, 0.065, 15.953], ["Al", 4.111, 0.177, 16.168], ["Al", 5.394, 2.794, 16.74], ["Cu", 3.245, -2.167, 16.866], ["Cu", 3.185, 4.197, 16.994], ["Al", 1.088, -0.931, 17.417], ["Al", 3.908, -4.479, 17.693], ["Al", 2.41, 1.928, 17.776], ["Al", 5.334, -1.799, 18.342], ["Cu", 3.245, -0.385, 18.517], ["Cu", 7.429, -0.371, 18.545], ["Al", 5.34, 1.025, 18.738], ["Al", 2.474, -2.662, 19.323], ["Al", 3.986, 3.742, 19.367], ["Al", 1.087, 0.028, 19.967], ["Cu", 3.211, 1.423, 20.112], ["Cu", 7.453, 1.439, 20.11], ["Al", 5.331, -3.569, 20.356], ["Al", 3.98, -0.877, 20.916], ["Al", 6.683, -0.871, 20.928], ["Al", 5.33, 1.832, 21.479], ["Cu", 3.214, -3.179, 21.718], ["Cu", 3.206, 3.228, 21.718], ["Al", 5.331, 4.629, 21.936], ["Al", 3.98, -5.473, 22.512], ["Al", 2.439, 0.93, 22.508], ["Al", 5.333, -2.773, 23.089], ["Cu", 7.454, -1.371, 23.303], ["Cu", 3.211, -1.373, 23.297], ["Al", 5.334, 0.043, 23.518], ["Al", 3.982, 2.724, 24.092], ["Al", 2.443, -3.68, 24.096], ["Al", 1.09, -0.981, 24.663]], "upper_crystal": {"fills_the_heights_above_A": 24.775, "vectors_A": [[-4.2436, 6.4067, 0.0], [-4.2436, -6.4067, 0.0], [0.0, -4.6088, 1.5896]], "atoms_A": [["Cu", 7.456, 1.439, 20.115], ["Cu", 7.456, 3.237, 21.705], ["Al", 9.577, -1.761, 21.923], ["Al", 5.334, 1.828, 21.487], ["Al", 6.685, -0.865, 20.91], ["Al", 8.226, 0.932, 22.5]]}}, "notes_on_the_results": {"doubts": ["Its disturbed atoms lie in separate layers, or spread over more than 9 Å, so it may include a fault beside the named boundary, and its values are those of the whole.", "Few or none of the search's random starts led straight to this form, so a lower one may well exist."]}, "run_times": ["r²SCAN relaxation between two leads, in our DFT code (130 atoms): 15 s on one H200.", "r²SCAN transmission in our DFT code (190 atoms): 432 s on one H200.", "PBEsol transmission in our DFT code (190 atoms): 376 s on one H200.", "LAK transmission in our DFT code (190 atoms): 1,106 s on one H200."]}